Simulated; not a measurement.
{"formula": "CaHf(PO4)2", "space_group": "C2/m", "property": "spin–orbit splittings at the band edges", "method": {"name": "r²SCAN with spin–orbit coupling", "program": "dft", "known_error": "In our tests on 11 semiconductors with no atom heavier than tellurium, r²SCAN's split-off energies were typically 5% under the measured ones (in Carrier and Wei, arXiv:cond-mat/0403409), while its gaps are usually too narrow, and its spin splittings have had only one test against measurement (Sakano et al., arXiv:1205.3005)."}, "notes": ["The bands, and so the gap, were made self-consistent with spin–orbit coupling, with no atom moved.", "The crystal has an inversion, which with time reversal keeps every level twofold, so no band's spins are split.", "Coordinates of k are in the reciprocal axes of the conventional cell.", "The remaining notes are on the crystal's structure and ground state.", "The gap in r²SCAN is typically 20 to 30% too narrow, by our tests."], "caution": "The crystal's structure or ground state is in some doubt; see the notes after the results.", "values": {"r²SCAN_gap_without_the_coupling_eV": 4.97, "r²SCAN_gap_with_the_coupling_eV": 4.96, "valence_top_at": "zone-boundary point k = (1, 0, 0)", "conduction_bottom_at": "zone-boundary point k = (1, 0, 0)", "valence_spin_splitting_meV": 0, "valence_spin_splitting_coefficient_α_eV_Å": 0, "conduction_spin_splitting_meV": 0, "conduction_spin_splitting_coefficient_α_eV_Å": 0}, "structure": {"cell": {"a": 8.19, "b": 5.335, "c": 7.172, "beta": 89.69}, "sites": [["Ca", "2a", 0, 0, 0], ["Hf", "2c", 0, 0, 0.5], ["P", "4i", 0.3575, 0, 0.2641], ["O", "4i", 0.2396, 0, 0.4313], ["O", "4i", 0.2763, 0, 0.0777], ["O", "8j", 0.033, 0.2621, 0.7147]], "relaxed_in": "r²SCAN", "starting_structure": "a calculated one, made by putting other elements into a structure from the Materials Project or the Crystallography Open Database and relaxing it with the learned potential PET-OMat"}, "ground_state": {"method": "r²SCAN", "program": "dft", "energy_above_hull_meV_per_atom": 35, "magnetic_order": "none"}, "notes_on_the_results": {"notes": ["Without the coupling, neither edge is a threefold level that lies clear of the other bands, so no split-off energy is given.", "The remaining notes are on the crystal's structure and ground state.", "The crystal lies 35 meV per atom above another structure of this formula, one built by analogy with a form of CaZrP₂O₈, in space group Pnma."]}, "run_times": {"this_property": ["r²SCAN+SOC single point with band energies (12 atoms, 60 k-points, with a search for the band edges over many further k-points): 15 s on 16 vCPUs (AMD EPYC)."]}}